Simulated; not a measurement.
{"formula": "YSnF7", "space_group": "P2_1/c", "property": "refractive index and optical absorption", "method": {"name": "r²SCAN by independent particles, moved to HSE06's gap, without excitons, local fields, phonons or spin–orbit coupling", "program": "dft", "known_error": "In our tests on 54 crystals with direct gaps over 1.2 eV, it missed the refractive index measured below the gap by 3% on average, while Abbe numbers were about a quarter too high, and absorption near the edge was often only half the measured."}, "notes": ["The onsets rest on HSE06's gap, which is too narrow in such halides, and leave out excitons, which lower a real edge and so take back part of that error. In our tests on five, that gap lay from 1.5 eV under the measured edge of absorption to 0.3 above it.", "The remaining notes are on the crystal's structure and ground state.", "The gap of a halide in r²SCAN is typically 25 to 35% too narrow, by our tests."], "values": {"refractive_index_at_long_wavelengths": 1.46, "electronic_permittivity": 2.12, "refractive_index_at_589_nm": 1.46, "refractive_index_at_589_nm_by_polarisation": {"at 17° from c": 1.46, "along b": 1.46, "at 11° from a": 1.47}, "birefringence_at_long_wavelengths": 0.01, "birefringence_at_589_nm": 0.01, "abbe_number": 90, "onset_of_direct_absorption_at_1_per_μm_eV": 7.85, "onset_above_band_gap_eV": 0.18, "onset_of_direct_absorption_at_10_per_μm_eV": 8.52, "direct_absorption_at_589_nm_per_μm": 0, "efficiency_of_an_ideal_solar_cell_0.5_μm_thick_by_direct_absorption_percent": 0.0}, "structure": {"cell": {"a": 8.868, "b": 5.563, "c": 11.966, "beta": 117.62}, "sites": [["Y", "4e", 0.1866, 0.2416, 0.2654], ["Sn", "4e", 0.2719, 0.7433, 0.0431], ["F", "4e", 0.0226, 0.7415, 0.9462], ["F", "4e", 0.0327, 0.5864, 0.7332], ["F", "4e", 0.2558, 0.5448, 0.1741], ["F", "4e", 0.2723, 0.0252, 0.1426], ["F", "4e", 0.2782, 0.055, 0.4553], ["F", "4e", 0.2908, 0.5492, 0.4171], ["F", "4e", 0.479, 0.2268, 0.3605]], "relaxed_in": "r²SCAN", "starting_structure": "a calculated one from the Materials Project"}, "ground_state": {"method": "r²SCAN", "program": "dft", "energy_above_hull_meV_per_atom": 0, "magnetic_order": "none"}, "notes_on_the_results": {"notes": ["Every transition is moved up by 1.44 eV, which makes the least direct gap 7.67 eV, as in HSE06. That is also its band gap.", "The transition across r²SCAN's least direct gap, at Γ, is weak: its Kane energy 2|p|²/m is 0.15 eV, as a mean over polarisations. That is summed over the 2 transitions within about 0.03 eV of the lowest. The first transition at that point whose mean Kane energy is 1 eV or more lies 0.97 eV higher.", "Some polarisation reaches 1 per μm at 7.76 eV, and at 8.18 eV all of them do, a spread of 0.42 eV. The first polarisation lies nearly perpendicular to the ab plane and the last at 13° from a, 84° apart.", "Up to 15 eV, the mean ε₂, smoothed, has peaks of 1.2 at 9.3 eV, 0.53 at 10.8 eV, 3.8 at 11.8 eV and 2.7 at 13.3 eV."]}, "run_times": {"this_property": ["HSE06 single point (36 atoms, 12 k-points): 23 s on 16 vCPUs (AMD EPYC).", "r²SCAN single point with independent-particle optics, 2 runs (36 atoms, 36 k-points): 17 s (1 k-point for the optics, 96 empty bands) and 7.1 min (138 empty bands) on 16 vCPUs (AMD EPYC).", "Together these used 2.1 vCPU-hours."]}}